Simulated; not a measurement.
{"formula": "Sc2HfGa6", "space_group": "P6/mmm", "property": "Bader charges", "method": {"name": "r²SCAN, with Bader's analysis of the density", "program": "our DFT code", "known_error": "In our tests on over 100 crystals, our DFT code's and VASP's mean charges of an element differed by 0.01 e in the median, and by about 0.3 e at most, in perchlorates, where our DFT code's match a calculation with all the electrons."}, "notes": ["A Bader charge is not an oxidation state: in a salt it's usually smaller, and in an alloy it also counts how the atoms share the space.", "Our own script averages the atoms' charges, and gives any maximum of the density on a bond between two like atoms of a non-metal or metalloid to those atoms.", "Electrons between the atoms, as in an electride, count as an atom's unless the density has a maximum there.", "The values leave out spin–orbit coupling."], "structure": {"cell": {"a": 7.397, "c": 3.275}, "sites": [["Sc", "2c", "1/3", "2/3", 0], ["Hf", "1a", 0, 0, 0], ["Ga", "6k", 0.3335, 0, 0.5]], "relaxed_in": "r²SCAN", "starting_structure": "a calculated one from the Alexandria database"}, "values": {"mean_charges_e": {"Sc": 1.4, "Hf": 1.29, "Ga": -0.68}, "mean_basin_volumes_Å3": {"Sc": 11.9, "Hf": 15.8, "Ga": 19.3}}, "ground_state": {"method": "r²SCAN", "program": "our DFT code", "energy_above_hull_meV_per_atom": 47, "magnetic_order": "none"}, "run_times": {"this_property": ["Our DFT code, r²SCAN single point with Bader charges (9 atoms, 735 k-points): 22 s on 4 vCPUs (AMD EPYC)."]}}